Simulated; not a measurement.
{"formula": "LaGaSe2", "space_group": "Cm", "property": "spin–orbit splittings at the band edges", "method": {"name": "r²SCAN with spin–orbit coupling", "program": "dft", "known_error": "In our tests on 11 semiconductors with no atom heavier than tellurium, r²SCAN's split-off energies were typically 5% under the measured ones (in Carrier and Wei, arXiv:cond-mat/0403409), while its gaps are usually too narrow, and its spin splittings have had only one test against measurement (Sakano et al., arXiv:1205.3005)."}, "notes": ["The bands, and so the gap, were made self-consistent with spin–orbit coupling, with no atom moved.", "Coordinates of k are in the reciprocal axes of the conventional cell."], "caution": "The crystal's structure or ground state is in some doubt; see the notes after the results.", "structure": {"cell": {"a": 8.378, "b": 8.583, "c": 5.889, "beta": 110.98}, "sites": [["La", "4b", 0, 0.2485, 0], ["Ga", "2a", 0.0628, 0, 0.4199], ["Ga", "2a", 0.6527, 0, 0.413], ["Se", "2a", 0.2163, 0, 0.8639], ["Se", "2a", 0.7129, 0, 0.8549], ["Se", "4b", 0.3564, 0.2606, 0.4234]], "relaxed_in": "r²SCAN+rVV10", "starting_structure": "a calculated one from the Alexandria database"}, "values": {"r²SCAN_gap_without_the_coupling_eV": 0.77, "r²SCAN_gap_with_the_coupling_eV": 0.77, "valence_top_at": "zone-boundary point k = (1, 0, −0.5)", "conduction_bottom_at": "near k = (0.01, 0, −0.38)", "valence_spin_splitting_meV": 0, "valence_spin_splitting_coefficient_α_eV_Å": 0.2, "conduction_spin_splitting_meV": 2}, "ground_state": {"method": "r²SCAN+rVV10", "program": "dft", "energy_above_hull_meV_per_atom": 31, "magnetic_order": "none"}, "notes_on_the_results": {"notes": ["Without the coupling, neither edge is a threefold level that lies clear of the other bands, so no split-off energy is given.", "Spins at the valence edge: the band's two branches lie within 1 meV of each other. Near the zone-boundary point k = (1, 0, −0.5) they part by 2αk, with a linear coefficient α of 0.20 eV Å along [0 1 0], 0.12 roughly along [1 0 0], and next to nothing at right angles to both. The spins circle round the point at right angles to k, in Rashba's pattern. Their component along any one axis makes up at most 74% of their squared length, with each direction of k weighted by its splitting squared. Rashba's pattern makes up 86% of the spins' squared length, with the same weights.", "Spins at the conduction edge: the band's two branches lie 1.9 meV apart. The edge lies 0.146 Å⁻¹ from the zone-boundary point k = (0, 0, 0.5), where time reversal makes them meet, and 21 meV lower than the band there. That is more than the splitting, so the edge has been moved by something else, and no linear coefficient describes it. Close to that point the band's branches part by 2αk, with α of 0.11 eV Å roughly along [1 0 0] and next to nothing across it, which doesn't count as the edge's.", "The remaining notes are on the crystal's structure and ground state.", "At its size, the gap in r²SCAN+rVV10 is typically 20 to 40% too narrow, by our tests, and can be under half the real one."]}, "run_times": {"this_property": ["r²SCAN single point, 2 runs (8 atoms): 14 s (48 k-points) and 38 s (200 k-points) on 4 vCPUs (AMD EPYC).", "r²SCAN single point with band energies (8 atoms, 120 k-points, bands at 187 k-points): 16 s on 16 vCPUs (AMD EPYC).", "r²SCAN single point with band energies (8 atoms, 120 k-points, bands at 15 k-points): 25 s on 4 vCPUs (AMD EPYC).", "r²SCAN+SOC single point with band energies (8 atoms, 80 k-points, with a search for the band edges over many further k-points): 39 s on 16 vCPUs (AMD EPYC).", "Together these used 20 vCPU-minutes."]}}